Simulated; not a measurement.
{"formula": "Nb3SI7", "space_group": "P2_1/c", "property": "Bader charges", "method": {"name": "r²SCAN+rVV10, with Bader's analysis of the density", "program": "our DFT code", "known_error": "In our tests on over 100 crystals, our DFT code's and VASP's mean charges of an element differed by 0.01 e in the median, and by about 0.3 e at most, in perchlorates, where our DFT code's match a calculation with all the electrons."}, "notes": ["Sites are numbered by element in the order of the structure's list, and are given only where an element's atoms differ by 0.05 e or more.", "A Bader charge is not an oxidation state: in a salt it's usually smaller, and in an alloy it also counts how the atoms share the space.", "Our own script averages the atoms' charges, and gives any maximum of the density on a bond between two like atoms of a non-metal or metalloid to those atoms.", "The values leave out spin–orbit coupling.", "The remaining notes are on the crystal's structure and ground state.", "A real form can lie above another if it is made at high pressure or temperature. DFT can also misrank two forms, as r²SCAN puts rutile above anatase, and hcp Co above bcc."], "caution": "The crystal's structure or ground state is in some doubt; see the notes after the results.", "structure": {"cell": {"a": 15.626, "b": 12.502, "c": 7.865, "beta": 99.9}, "sites": [["Nb", "4e", 0.1386, 0.0022, 0.0823], ["Nb", "4e", 0.2923, 0.6101, 0.6334], ["Nb", "4e", 0.2946, 0.1104, 0.1567], ["S", "4e", 0.2452, 0.0111, 0.8944], ["I", "4e", 0.0192, 0.0051, 0.7603], ["I", "4e", 0.1346, 0.7253, 0.576], ["I", "4e", 0.1386, 0.2291, 0.1124], ["I", "4e", 0.2359, 0.5101, 0.921], ["I", "4e", 0.3695, 0.7188, 0.3713], ["I", "4e", 0.3773, 0.2434, 0.933], ["I", "4e", 0.4533, 0.5047, 0.7317]], "relaxed_in": "r²SCAN+rVV10", "starting_structure": "a measured one from the Crystallography Open Database"}, "values": {"mean_charges_e": {"Nb": 1.35, "S": -0.84, "I": -0.46}, "charges_of_unlike_sites_e": {"I1": -0.51, "I2": -0.43, "I3": -0.44, "I4": -0.37, "I5": -0.52, "I6": -0.51, "I7": -0.41}, "mean_basin_volumes_Å3": {"Nb": 14.7, "S": 26.8, "I": 43.8}}, "ground_state": {"method": "r²SCAN+rVV10", "program": "our DFT code", "energy_above_hull_meV_per_atom": 12, "magnetic_order": "none"}, "notes_on_the_results": {"notes": ["The remaining notes are on the crystal's structure and ground state.", "The crystal lies 12 meV per atom above another structure of this formula, one built by analogy with a form of Nb₃TeI₇, in space group P6_3mc.", "At its size, the gap in r²SCAN+rVV10 is typically 20 to 40% too narrow, by our tests, and can be under half the real one."]}, "run_times": {"this_property": ["Our DFT code, r²SCAN+rVV10 single point with Bader charges (44 atoms, 36 k-points): 2.1 min on 16 vCPUs (Intel Xeon)."]}}